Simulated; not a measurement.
{"formula": "MnFe2Ir", "space_group": "P4/mmm", "property": "electric field gradients and quadrupole couplings", "method": {"name": "r²SCAN", "program": "dft", "known_error": "These runs use the DFT code's usual PAW data, as the ground state did."}, "notes": ["The gradients are for atoms at rest. Vzz is the tensor's principal value of largest size. A coupling is the size of eQVzz/h, for the isotope's tabulated quadrupole moment Q (Stone, IAEA, INDC(NDS)-0833, 2021).", "Spin–orbit coupling is left out, which can move the gradients at and beside Ir. In our tests it moved some heavy elements' by next to nothing, and Bi's in Bi₂Se₃ by over half.", "The gradients are those of the magnetic state, whose order, uneven filling of the orbitals or slight distortion can give a site a gradient or an asymmetry that the structure's symmetry forbids. Where it makes a site's atoms differ, the largest is given. An NQR line leaves out the hyperfine field of that order, which would split it.", "The remaining notes are on the crystal's structure and ground state.", "r²SCAN puts the magnetic metals Cr, Fe and Co too low in energy beside many of their compounds, so one that has been made can seem unstable, most of all where that element is among its competing phases.", "r²SCAN can give a metal moments that are too large, or that the real one lacks, and can choose the wrong order."], "caution": "Some of these results are doubtful; see the notes after them.", "values": {"sites": {"Mn": {"Vzz_1e21_V_per_m2": 2.15, "asymmetry": 0.0, "isotope": "55Mn", "quadrupole_coupling_size_MHz": 17.1, "highest_NQR_line_MHz": 5.14}, "Fe": {"Vzz_1e21_V_per_m2": -3.52, "asymmetry": 0.27}, "Ir": {"Vzz_1e21_V_per_m2": -14.1, "asymmetry": 0.0, "Vzz_axis": "along c", "isotope": "191Ir", "quadrupole_coupling_size_MHz": 279, "highest_NQR_line_MHz": 139}}}, "structure": {"cell": {"a": 3.653, "c": 3.851}, "sites": [["Mn", "1a", 0, 0, 0], ["Fe", "2e", 0, 0.5, 0.5], ["Ir", "1c", 0.5, 0.5, 0]], "relaxed_in": "r²SCAN", "starting_structure": "a calculated one from the Alexandria database"}, "ground_state": {"method": "r²SCAN", "program": "dft", "energy_above_hull_meV_per_atom": 51, "magnetic_order": "ferrimagnetic"}, "notes_on_the_results": {"notes": ["By Löwdin's projections in the DFT code, Ir's d orbitals hold 8.18 electrons, and dxy + dx²−y² − (dxz + dyz)/2 − dz² is 0.00, with z along the axis of Vzz. These counts move charge from anions to cations, so they compare only between sites with like neighbours, and to about 0.03 electron. A positive imbalance makes Vzz more positive, but uneven p orbitals, which aren't counted, often outweigh it.", "The gradient at Ir is less sure than the known error says.", "At Mn and Fe, a coarser mesh of k-points may change the gradient by up to a quarter, or by 0.04 × 10²¹ V/m² where it is small."]}, "run_times": {"this_property": ["r²SCAN single point with electric field gradients (4 atoms, 19,360 k-points, spin-polarised): 43 s on 16 vCPUs (Intel Xeon).", "r²SCAN single point with electric field gradients on a coarser k-mesh as a check (4 atoms, 7,260 k-points, spin-polarised): 91 s on 4 vCPUs (Intel Xeon).", "r²SCAN single point (4 atoms, 3,888 k-points, spin-polarised): 72 s on 4 vCPUs (AMD EPYC).", "Together these used 22 vCPU-minutes."]}}